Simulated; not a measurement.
{"formula": "AgNi2S3", "space_group": "P-3m1", "property": "orbital make-up of the electronic states", "method": {"name": "r²SCAN, with Löwdin's projections of the states", "program": "our DFT code", "known_error": "In our tests on 61 crystals, our DFT code and VASP agreed within 0.05 eV on a centre and 1 point on a share nine times in ten, but another choice of orbitals often changes a share by 10 to 60% of itself, and typically moves a centre by 0.1 eV, or by 0.3 for an early metal's d and 0.7 for a metal's p."}, "notes": ["Our DFT code projects the states on free atoms' orbitals, made orthogonal by Löwdin's method, and our own script averages over energy, so counts and shares are approximate.", "A shell's centre is the mean energy of the middle 80% of its filled states, over all its element's atoms, and its marks are the means around their 10% and 90% points. Its count includes its share of the bonds, so a formally empty shell has one too.", "Energies are from the Fermi level, and states are counted down to −12 eV, or −17 for S 3p. A shell may have gaps between its marks, so its centre is a mean and needn't be a level. Weight in a distant band can pull a mark far out, and the centre too.", "Densities of states are of both spins, and are converged to about 5%, except beside narrow peaks and in dips. Those at the Fermi level are averaged over about 0.1 eV, so beside a steep edge they take in its tail.", "The rest of the states lies in shells that aren't named, such as most elements' outer s, or in no orbital, as between the atoms. Most metals' empty p shells aren't projected on, so their neighbours' counts and shares take in part of that weight.", "The remaining notes are on the crystal's structure and ground state.", "r²SCAN puts Cu's and Ag's filled d levels too high, so such a compound's gap is typically 0.6 to 1.1 eV too narrow, and can close."], "values": {"filled_shells": {"Ag 4d": {"electrons_per_atom": 9.8, "centre_eV": -3.67, "lower_mark_eV": -4.8, "upper_mark_eV": -2.5}, "Ni 3d": {"electrons_per_atom": 8.6, "centre_eV": -2.08, "lower_mark_eV": -4.4, "upper_mark_eV": -0.7}, "S 3p": {"electrons_per_atom": 4.6, "centre_eV": -3.68, "lower_mark_eV": -6.0, "upper_mark_eV": -0.8}}, "states_at_the_fermi_level_per_eV_per_atom": 0.047, "mean_states_per_eV_per_atom_in_ranges_from_the_fermi_level": {"−1.5 to 0 eV": 1.07, "−0.3 to 0 eV": 0.13, "0 to 0.3 eV": 0.072, "0 to 1.5 eV": 0.29}, "shares_at_the_fermi_level_percent": {"S 3p": 46, "Ni 3d": 39, "Ag 4d": 7, "the rest": 8}, "states_at_the_fermi_level_per_eV_per_atom_of_its_element": {"Ag 4d": 0.02, "Ni 3d": 0.055, "S 3p": 0.043}}, "structure": {"cell": {"a": 6.632, "c": 5.128}, "sites": [["Ag", "2d", "1/3", "2/3", 0.3742], ["Ni", "1a", 0, 0, 0], ["Ni", "3e", 0.5, 0, 0], ["S", "6i", 0.1735, 0.8265, 0.7827]], "relaxed_in": "r²SCAN", "starting_structure": "a calculated one from the Alexandria database"}, "ground_state": {"method": "r²SCAN", "program": "our DFT code", "energy_above_hull_meV_per_atom": 31, "magnetic_order": "none"}, "notes_on_the_results": {"notes": ["Within 1.5 eV of the Fermi level the density of states, per eV and atom and averaged over about 0.1 eV, is highest (1.54) at −1.15 eV. Within 1.5 eV of the Fermi level it is lowest (0.033) at +0.05 eV."]}, "run_times": {"this_property": ["Our DFT code, r²SCAN single point with density of states (12 atoms, 252 k-points, 1,872-point k-mesh for the density of states): 22 s on 16 vCPUs (AMD EPYC)."]}}